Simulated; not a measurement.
{"title": "Selective deposition: binding and first reactions of Ru(EtCp)(NC₄H₄) [(ethylcyclopentadienyl)(pyrrolyl)ruthenium] on wurtzite CoO(0001) with 5.7 bridging OH per nm² (a model of cobalt's native oxide)", "notation": "A star marks what is bound to the surface. EtCp is ethylcyclopentadienyl and NC₄H₄ is pyrrolyl.", "series": [{"series": "Selective deposition: Ru(EtCp)(NC₄H₄) [(ethylcyclopentadienyl)(pyrrolyl)ruthenium] on each surface", "what_changes": "the surface"}, {"series": "Selective deposition: each precursor on wurtzite CoO(0001) with 5.7 bridging OH per nm² (a model of cobalt's native oxide)", "what_changes": "the precursor"}], "method": {"slab": "The slab was cut from the bulk crystal, with 3 bilayers, an OH across each pair of top Co, and H on half of its back's O, so that every Co is Co(II) with four bonds. The whole slab was relaxed, and its lowest bilayer then held. An anneal with a learned potential moved half of the OH to other pairs, which r²SCAN+rVV10 found lower. Its moments are opposed, in the lowest collinear order that a search found, and its lattice is kept hexagonal. For this record DFT relaxed all but the 40 held atoms of the slab's 120 (Co₄₈H₁₆O₅₆), in a periodic cell of 12.74 by 12.74 Å at 120° (1.40 nm²) that is 30 Å high.", "dft": "Plane-wave PAW DFT in our DFT code, with a cutoff of 540 eV (around which the plane waves fade out), the Γ point alone, Gaussian smearing of 0.01 eV and a dipole correction. Each gas is one molecule in a box, at the same cutoff. Structures were converged on r²SCAN+rVV10's own forces, to 0.03 eV/Å unless a doubt says otherwise, by our optimiser, in which a learned potential only chooses the next point. Each energy is then a single point with a search for lower electronic states, magnetic ones included. That search keeps the slab's magnetic order. The values in HSE06-D3(BJ), optB88-vdW and rev-vdW-DF2 are such single points on r²SCAN+rVV10's structures, and not those methods' own minima or saddles. ωB97M-V was run only where r²SCAN+rVV10 gives the slab a gap of over 1.2 eV in all the states concerned.", "search_for_poses": "Poses of the whole molecule were proposed by the learned potential PET-MAD-S 1.6.0, the learned potential PET-OMat-S 1.0.0 and another learned potential, from 320 starts and by brief heating. DFT relaxed 7 of the lowest. The bound state is the lowest that stayed whole, of those and of the reactions' own starts, and a lower one may exist.", "search_for_reactions": "The sorts of reaction were chosen by rule, from the molecule's groups and the face's sites. Each was searched with the potential PET-MAD (PET-MAD-S 1.6, learned from r²SCAN without spin), with D3(BJ) added, from many docked starts at a few sites of each kind and from the lowest poses, by climbing from half-made bonds and by driving them. A second search with a learned potential proposed further paths. DFT followed the likeliest paths of the likeliest sorts, going by their tops and by how firmly their products are held. A product is its own path's, and a lower one may lie at another site. A saddle has a negative curvature in DFT, and was followed down on both sides. No barrier was searched for between the gas, the bound state and a path's own start. A lower path, or another reaction altogether, may exist.", "warnings": "The optimiser's points go through the program's interface for dynamics, which can warn of a trajectory's energy whenever the search jumps to an unrelated structure. A real change of electronic state at a given structure shows against its single point, and is then listed as a doubt.", "states": "All of these are r²SCAN+rVV10's, unless a key names another method. An atom's number is its place in the cell, and a bonded neighbour is any atom within about 1.3 times the sum of the covalent radii, which at a saddle can be a mere contact. Energies count from the surface before the step, with any arriving gas far away. An imaginary wavenumber is from DFT's curvature along a direction that the optimiser's model gave, so its size is a lower limit. Atoms' moments are Hirshfeld's. A slab's gap and edges are those of the whole thin slab at its k-points, surface states and underside included, so they aren't the material's own. Where a molecule has no bound empty level, its LUMO is a state of its box. The dipole is the whole cell's, and is positive where its positive end is on top. Positions are those of the molecule and the atoms that hold it, with the vacuum along +z."}, "known_errors": ["This method's transition states missed our check against measurements: r²SCAN+rVV10 put 18 of 19, mostly of small molecules on silicon and metals, lower against the gas than experiments do, and was off by 0.38 eV on average (76% of their mean size, or 3.7 decades in a rate at 250 °C), and rev-vdW-DF2 by 0.30 eV (59%). A second check judged r²SCAN+rVV10's mean errors by pass marks that we fixed beforehand. Its measurements are mostly of small molecules, and its desorptions mostly of weakly bound ones, near 200 K. The 55 free-energy barriers to desorption from metals were 22% off, mostly too high, which passes, but is no better than guessing one value for all (rev-vdW-DF2 was 30% off, mostly too low, and misses). Without Au and Ag r²SCAN+rVV10's error is 32%, which would miss. The 31 on bare oxides and graphite were 18% off, which passes (rev-vdW-DF2 was 29% off, and misses). The 20 prefactors of desorption were 1.5 decades off, mostly too high, which only just passes, but is no better than guessing one value for all. The 16 free-energy barriers to a first reaction on metals were 26% off, mostly too low, which misses (rev-vdW-DF2 was 26% off, mostly too low, and misses). The 14 free-energy barriers to a layer's decomposition on metals were 51% off, mostly too high, which misses, and is no better than guessing one value for all (rev-vdW-DF2 was 50% off, and misses). The worst was four times too high, in a perfect layer that left its fragments no free site, and 3 more layers gave no value. The 10 chances that a precursor reacts at a collision were 4.2 decades off, too high in 8, which misses, and is no better than guessing one value for all (rev-vdW-DF2 was 4.0 decades off, too high in 8, and misses). About half of those references are our estimates from the dose that saturates a face, whereas the calculation is for its best site. The 12 chances that H₂ or CH₄ reacts at a collision with a metal were 1.6 decades off, too high in 12, which passes (rev-vdW-DF2 was 1.0 decades off, too high in 10, and passes). The 43 full layers' densities were 27% off, which misses. On metals the outcome was right for 42 of 43 molecules that react on heating, and 18 of 27 that leave whole, which misses. Another 5 of its slowest cases hadn't ended. No rate was checked for a precursor of Mo, Ru or Hf, on a native oxide, or for any precursor on a layer.", "In r²SCAN+rVV10, 39 bound states moved by 0.02 eV on average (1% of the binding), and by 0.2 eV at most. The tops of 34 fastest reactions moved by 0.11 eV (11% of the barrier): four were lower by 0.1 to 0.5 eV, and three were higher, the worst by 0.8 and 1.2 eV. Once a slower reaction's top fell by 0.5 eV, which made it the fastest. Both searches share their potentials and their rules for sites, so they can miss the same path.", "Four cases with cobalt's spin, three of them on its oxide, were repeated in VASP as r²SCAN+rVV10 single points. Of their 14 energies, 12 agree within 0.03 eV (by 1% of their mean size, on average). The other two are 0.4 and 1.1 eV higher in VASP (32% and 24%), which kept another spin in the first, and probably another electronic state in the second. Two repeats on the metal didn't finish.", "Outside the rates, energies are electronic ones, extrapolated to no smearing, with no zero-point, thermal or entropy terms and no spin–orbit coupling. They hold for this slab and coverage, and the slab's size wasn't varied for this case.", "The face is one ideal slab, without steps, defects or impurities other than any that its description names, and it carries one such molecule in each cell.", "These are calculated steps on ideal slabs, and no forecast of whether or where a film grows, even where the methods agree. A rule that we built on such steps called 22 of 50 published cases of selective deposition rightly (44%), where always saying “no selectivity” gets 25.", "On the cobalt oxide, rev-vdW-DF2 and optB88-vdW nearly close the slab's gap (to 0.1 and 0.2 eV, against 0.9 in r²SCAN+rVV10 and 2.6 in HSE06-D3(BJ)), so their values there deserve less trust. For two layers' loss by heat they put the products 0.4 to 1.1 eV (18 to 36%) below r²SCAN+rVV10's, where HSE06-D3(BJ) put them 0.3 eV above."], "doubts": ["A real native oxide is disordered, has the metal beneath it, and is closer to Co(OH)₂ and rock-salt CoO, whose Co has six bonds. Wurtzite stands in for those because a rock-salt slab had several orbital states within about 0.1 eV, between which repeated runs differed. No Hubbard U is applied to Co.", "Some of these results are doubtful; see the notes after them."], "binding": {"value": {"quantity": "adsorption energy, which is negative where it binds. With its sign turned it's the barrier to desorption, if none lies in the way of adsorption", "eV": {"r²SCAN+rVV10": -1.53, "HSE06-D3(BJ)": -1.4, "optB88-vdW": -1.5, "rev-vdW-DF2": -1.23}, "agreement": "The slab's 4 methods with dispersion agree on the sign, and span 0.30 eV, or 20% of r²SCAN+rVV10's value."}, "relaxed_poses_above_the_lowest_in_r²SCAN+rVV10_eV": "0.00, 0.03, 0.03, 0.08, 0.47, 0.70, 0.76. These are the relaxations' own energies, before any search for a lower magnetic state.", "held_by": "1 bond between its N and the face's Co", "shortest_distances_Å": {"its N to the face's Co": 2.04}, "states": {"the surface alone": {"bonded_neighbours_Å": {"Co86": "O71 1.96, O105 1.98, O70 1.99, O66 2.00"}, "bader_charges_e": {"Co86": 1.29}, "moments_muB": {"cell": 0.0, "Co88": 2.56, "Co85": -2.56, "Co86": 2.56, "Co87": -2.56}, "gap_eV": {"r²SCAN+rVV10": 0.94, "HSE06-D3(BJ)": 2.61}, "band_edges_from_the_vacuum_eV": {"r²SCAN+rVV10": {"highest_filled": -4.19, "lowest_empty": -3.25}, "HSE06-D3(BJ)": {"highest_filled": -5.26, "lowest_empty": -2.65}}, "dipole_e_Å": -0.71}, "the free molecule": {"bonded_neighbours_Å": {"Ru121": "9 C at 2.16 to 2.20, N138 2.19", "N138": "C142 1.38, C139 1.38, Ru121 2.19", "C139": "H143 1.08, N138 1.38, C140 1.42, Ru121 2.16"}, "bader_charges_e": {"Ru121": 0.7, "N138": -1.08, "C139": 0.32}, "homo_lumo_gap_eV": {"r²SCAN+rVV10": 4.0, "HSE06-D3(BJ)": 5.22}}, "the bound molecule": {"bonded_neighbours_Å": {"Co86": "O71 1.95, O70 1.97, O66 1.97, N138 2.04", "Ru121": "9 C at 2.15 to 2.21, N138 2.20", "N138": "C139 1.39, C142 1.40, Co86 2.04, Ru121 2.20", "C139": "H143 1.08, N138 1.39, C140 1.42, Ru121 2.18"}, "bader_charges_e": {"Co86": 1.27, "Ru121": 0.68, "N138": -1.2, "C139": 0.28, "sum over the atoms from the gas": 0.04}, "moments_muB": {"cell": 0.0, "Co88": 2.62, "Co84": -2.6, "Co87": -2.55, "Co96": -2.54}, "gap_eV": {"r²SCAN+rVV10": 0.93, "HSE06-D3(BJ)": 2.62}, "dipole_e_Å": 0.0}}, "vibrations": {"method": "r²SCAN+rVV10, harmonic, with imaginary wavenumbers written as negative", "moving_atoms": "C11H14NORu", "zero_point_energy_less_the_reactants_eV": 0.02, "wavenumbers_per_cm": [3753, 3248, 3233, 3231, 3221, 3210, 3207, 3165, 3155, 3099, 3083, 3065, 3008, 3000, 1494, 1478, 1476, 1460, 1443, 1427, 1420, 1400, 1385, 1384, 1380, 1339, 1300, 1288, 1243, 1229, 1203, 1131, 1087, 1079, 1068, 1059, 1057, 1043, 1033, 1025, 988, 920, 915, 909, 904, 884, 878, 872, 855, 848, 835, 833, 821, 771, 719, 670, 637, 614, 593, 580, 552, 442, 436, 420, 400, 396, 378, 354, 331, 293, 285, 228, 211, 184, 175, 143, 127, 109, 84, 65, 55, 42, 33, 22]}, "positions_Å": "O66 -0.02 3.66 12.31; O70 3.34 3.58 12.35; O71 1.66 6.36 12.34; Co86 1.68 4.49 12.88; Ru121 1.58 4.54 16.96; C122 1.36 5.91 18.63; C123 0.41 6.29 17.64; C124 0.26 7.64 17.01; C125 1.45 8.10 16.16; C126 -0.47 5.17 17.44; C127 -0.07 4.12 18.32; C128 1.07 4.58 19.05; H129 2.16 6.53 19.01; H130 0.09 8.37 17.81; H131 -0.64 7.64 16.40; H132 2.38 8.09 16.73; H133 1.30 9.12 15.79; H134 1.58 7.44 15.30; H135 -1.29 5.15 16.74; H136 -0.54 3.15 18.41; H137 1.61 4.01 19.80; N138 2.10 4.22 14.85; C139 3.14 4.89 15.49; C140 3.68 4.08 16.52; C141 2.93 2.87 16.52; C142 1.96 2.99 15.50; H143 3.48 5.86 15.15; H144 4.52 4.33 17.15; H145 3.07 2.02 17.17; H146 1.24 2.25 15.17"}, "reactions": [{"sort": "scission of one of its C–H bonds", "equation": "Ru(EtCp)(NC₄H₄) → C₁₁H₁₂NRu* + H*, by C–H scission, and then H₂O leaves to the gas, taking the face's OH with it", "reacting_bonds": {"where_the_path's_search_began": "at a C bonded to one C, one H, one N and one Ru, with the molecule's H brought to an OH bonded to two Co, and its C to a Co atom bonded to four O", "bonds_to_form": ["H146–O105", "C142–Co85"], "bonds_to_break": ["C142–H146"]}, "outcome": "One saddle was found on the path. The product has a lower form, which a learned potential found and DFT relaxed, and the way to it wasn't calculated. The reaction energy is that form's. The by-product was then taken away and the rest relaxed by DFT, with no saddle for its leaving searched for.", "doubts": ["Some of these results are doubtful; see the notes after them."], "values": [{"quantity": "barrier, from the bound molecule to the highest saddle", "eV": {"r²SCAN+rVV10": 0.9, "HSE06-D3(BJ)": 0.93, "optB88-vdW": 0.8, "rev-vdW-DF2": 0.74}, "agreement": "The slab's 4 methods with dispersion span 0.19 eV, or 21% of r²SCAN+rVV10's value."}, {"quantity": "energy of the highest saddle, from the reactants apart", "eV": {"r²SCAN+rVV10": -0.63, "HSE06-D3(BJ)": -0.47, "optB88-vdW": -0.7, "rev-vdW-DF2": -0.49}, "agreement": "The slab's 4 methods with dispersion agree on the sign, and span 0.23 eV, or 37% of r²SCAN+rVV10's value."}, {"quantity": "reaction energy with all the products on the surface, from the reactants apart", "eV": {"r²SCAN+rVV10": -0.99, "HSE06-D3(BJ)": -0.93, "optB88-vdW": -1.13, "rev-vdW-DF2": -0.92}, "agreement": "The slab's 4 methods with dispersion agree on the sign, and span 0.21 eV, or 21% of r²SCAN+rVV10's value."}, {"quantity": "reaction energy with the by-product in the gas, from the reactants apart"}, {"quantity": "desorption energy of the by-product, which includes the surface's relaxation afterwards, with no barrier searched for", "eV": {"r²SCAN+rVV10": 0.95, "HSE06-D3(BJ)": 0.93, "optB88-vdW": 0.89, "rev-vdW-DF2": 0.86}, "agreement": "The slab's 4 methods with dispersion agree on the sign, and span 0.09 eV, or 9% of r²SCAN+rVV10's value."}], "states": [{"state": "the path's start", "is": "a minimum", "energy_eV": -1.53, "lengths_Å": {"H146–O105": 2.19, "C142–Co85": 3.32, "C142–H146": 1.08}, "bonded_neighbours_Å": {"Co85": "O65 1.93, O70 1.95, O69 1.97, O111 2.01", "O105": "H106 0.96, Co81 1.99, Co84 2.07", "C142": "H146 1.08, N138 1.40, C141 1.42, Ru121 2.17", "H146": "C142 1.08"}, "bader_charges_e": {"Co85": 1.27, "O105": -1.23, "C142": 0.27, "H146": 0.14, "sum over the atoms from the gas": 0.04}, "moments_muB": {"cell": 0.0, "Co88": 2.62, "Co84": -2.6, "Co87": -2.55, "Co96": -2.54}, "gap_eV": {"r²SCAN+rVV10": 0.93, "HSE06-D3(BJ)": 2.62}, "dipole_e_Å": 0.0, "other_bonds_since_the_reactants": "Co84–O105, Co86–N138 and Co88–O111 formed, and Co86–O105 parted"}, {"state": "the saddle", "is": "a saddle", "energy_eV": -0.63, "lengths_Å": {"H146–O105": 1.19, "C142–Co85": 2.27, "C142–H146": 1.44}, "angles_deg": {"C142–H146–O105": 172, "H146–C142–Co85": 82}, "imaginary_wavenumber_per_cm": 755, "bonded_neighbours_Å": {"Co85": "O70 1.99, O65 2.02, O69 2.04, O111 2.10, C142 2.27", "O105": "H106 0.96, H146 1.19, Co81 1.99", "C142": "N138 1.42, C141 1.44, Ru121 2.24, Co85 2.27", "H146": "O105 1.19"}, "bader_charges_e": {"Co85": 1.29, "O105": -1.2, "C142": -0.04, "H146": 0.51, "sum over the atoms from the gas": -0.02}, "moments_muB": {"cell": 0.0, "Co88": 2.61, "Co87": -2.56, "Co95": 2.55, "Co93": 2.55}, "gap_eV": {"r²SCAN+rVV10": 0.93, "HSE06-D3(BJ)": 2.61}, "dipole_e_Å": -0.13, "other_bonds_since_the_reactants": "Co86–N138 and Co88–O111 formed, and Co86–O105 parted"}, {"state": "the path's end", "is": "a minimum", "energy_eV": -0.74, "lengths_Å": {"H146–O105": 1.0, "C142–Co85": 2.1, "C142–H146": 1.96}, "bonded_neighbours_Å": {"Co85": "O70 2.02, O65 2.03, O69 2.06, O111 2.17, C142 2.10", "O105": "H106 0.97, H146 1.00, Co81 2.06", "C142": "N138 1.42, C141 1.43, Co85 2.10, Ru121 2.28", "H146": "O105 1.00"}, "bader_charges_e": {"Co85": 1.26, "O105": -1.22, "C142": -0.03, "H146": 0.6, "sum over the atoms from the gas": 0.02}, "moments_muB": {"cell": 0.0, "Co88": 2.61, "Co87": -2.56, "Co95": 2.55, "Co94": -2.55}, "gap_eV": {"r²SCAN+rVV10": 0.92, "HSE06-D3(BJ)": 2.6}, "dipole_e_Å": -0.11, "other_bonds_since_the_reactants": "Co86–N138 and Co88–O111 formed, and Co86–O105 parted"}, {"state": "the settled product", "bonded_neighbours_Å": {"Co85": "O65 2.00, O70 2.04, O69 2.06, C142 2.06", "O105": "H106 0.98, H146 1.03, Co81 2.04", "C142": "N138 1.42, C141 1.43, Co85 2.06, Ru121 2.29", "H146": "O105 1.03"}, "bader_charges_e": {"Co85": 1.24, "O105": -1.25, "C142": 0.03, "H146": 0.65}, "moments_muB": {"cell": 0.0, "Co88": 2.57, "Co93": 2.56, "Co94": -2.55, "Co95": 2.55}, "gap_eV": {"r²SCAN+rVV10": 0.95, "HSE06-D3(BJ)": 2.63}, "dipole_e_Å": -0.26}, {"state": "the product without its by-product", "bonded_neighbours_Å": {"Co85": "C142 2.01, O69 2.03, O65 2.04, O70 2.05, O111 2.22", "C142": "N138 1.42, C141 1.43, Co85 2.01, Ru121 2.25"}, "bader_charges_e": {"Co85": 1.25, "C142": 0.06}, "moments_muB": {"cell": 0.0, "Co88": 2.61, "Co87": -2.56, "Co95": 2.55, "Co94": -2.55}, "gap_eV": {"r²SCAN+rVV10": 0.93, "HSE06-D3(BJ)": 2.6}, "dipole_e_Å": -0.1}], "positions_Å": {"the saddle": "O65 1.52 1.05 12.12; O69 4.83 0.82 12.44; O70 3.36 3.55 12.27; Co81 -0.09 1.88 12.79; Co85 3.14 1.76 13.10; Co86 1.74 4.53 12.80; O105 0.29 1.48 14.70; H106 -0.28 1.90 15.35; O111 2.95 -0.09 14.07; Ru121 1.77 4.00 16.76; C122 1.28 4.95 18.63; C123 0.30 5.36 17.67; C124 -0.07 6.77 17.30; C125 1.05 7.61 16.69; C126 -0.37 4.17 17.24; C127 0.18 3.05 17.93; C128 1.21 3.53 18.79; H129 1.96 5.61 19.16; H130 -0.43 7.26 18.21; H131 -0.92 6.72 16.61; H132 1.94 7.62 17.32; H133 0.72 8.64 16.55; H134 1.33 7.21 15.71; H135 -1.17 4.15 16.51; H136 -0.11 2.02 17.82; H137 1.82 2.93 19.45; N138 2.32 4.22 14.69; C139 3.19 4.97 15.47; C140 3.91 4.11 16.33; C141 3.48 2.79 16.05; C142 2.50 2.84 14.99; H143 3.30 6.04 15.34; H144 4.67 4.42 17.04; H145 3.83 1.89 16.52; H146 1.34 2.01 14.83", "the product without its by-product": "O65 1.54 1.02 12.15; O69 4.83 0.80 12.44; O70 3.35 3.62 12.20; Co85 3.18 1.78 13.09; Co86 1.74 4.56 12.81; O111 2.95 -0.19 14.09; Ru121 0.75 2.76 15.97; C122 -0.62 2.32 17.58; C123 -1.35 3.07 16.61; C124 -2.13 4.33 16.80; C125 -1.47 5.36 17.71; C126 -1.34 2.29 15.41; C127 -0.62 1.07 15.64; C128 -0.17 1.10 16.99; H129 -0.43 2.63 18.60; H130 -3.11 4.05 17.22; H131 -2.32 4.78 15.82; H132 -1.27 4.95 18.70; H133 -2.11 6.23 17.82; H134 -0.52 5.68 17.28; H135 -1.87 2.57 14.51; H136 -0.49 0.25 14.95; H137 0.40 0.33 17.49; N138 2.06 3.99 14.70; C139 1.95 4.56 15.96; C140 2.49 3.67 16.92; C141 2.92 2.52 16.20; C142 2.68 2.72 14.80; H143 1.61 5.58 16.10; H144 2.56 3.85 17.98; H145 3.39 1.65 16.63"}, "notes_on_the_results": {"doubts": ["Its by-product was taken away and the rest relaxed. A short scan of any bond that held it met nothing harder than the reaction itself, but no saddle was searched for, so the rate is an upper limit."]}}, {"sort": "exchange of its NC₄H₄ with the face's O–H", "equation": "O–H* + Ru(EtCp)(NC₄H₄) → O–Ru(EtCp)* + pyrrole", "reacting_bonds": {"where_the_path's_search_began": "at an OH bonded to two Co, with that group's own hydrogen", "bonds_to_form": ["H116–N138", "Ru121–O115"], "bonds_to_break": ["O115–H116"], "bonds_free_to_break_or_stay": ["Ru121–N138", "Ru121–C139", "Ru121–C140", "Ru121–C141", "Ru121–C142"]}, "outcome": "One saddle was found on the path. Another proposed path has a saddle 0.32 eV lower in r²SCAN+rVV10, but was passed over, as its product was poorer or its other stages higher or not found. DFT relaxed another start at this site to a minimum with the by-product still adsorbed, and that gives the products on the surface. No way to it was joined.", "values": [{"quantity": "barrier, from the bound molecule to the highest saddle", "eV": {"r²SCAN+rVV10": 1.38, "HSE06-D3(BJ)": 1.48, "optB88-vdW": 1.09, "rev-vdW-DF2": 1.14}, "agreement": "The slab's 4 methods with dispersion span 0.39 eV, or 28% of r²SCAN+rVV10's value."}, {"quantity": "energy of the highest saddle, from the reactants apart", "eV": {"r²SCAN+rVV10": -0.15, "HSE06-D3(BJ)": 0.08, "optB88-vdW": -0.41, "rev-vdW-DF2": -0.09}, "agreement": "The slab's 4 methods with dispersion disagree on the sign, and span 0.49 eV, or 327% of r²SCAN+rVV10's value."}, {"quantity": "reaction energy with all the products on the surface, from the reactants apart", "eV": {"r²SCAN+rVV10": -0.8, "HSE06-D3(BJ)": -0.48, "optB88-vdW": -1.2, "rev-vdW-DF2": -0.82}, "agreement": "The slab's 4 methods with dispersion agree on the sign, and span 0.72 eV, or 90% of r²SCAN+rVV10's value."}, {"quantity": "reaction energy with the by-product in the gas, from the reactants apart"}, {"quantity": "desorption energy of the by-product, which includes the surface's relaxation afterwards, with no barrier searched for", "eV": {"r²SCAN+rVV10": 0.9, "HSE06-D3(BJ)": 0.94, "optB88-vdW": 0.92, "rev-vdW-DF2": 0.75}, "agreement": "The slab's 4 methods with dispersion agree on the sign, and span 0.19 eV, or 21% of r²SCAN+rVV10's value."}], "states": [{"state": "the saddle", "is": "a saddle", "energy_eV": -0.15, "lengths_Å": {"H116–N138": 1.29, "Ru121–O115": 2.21, "O115–H116": 1.19, "Ru121–N138": 2.87, "Ru121–C139": 3.76, "Ru121–C140": 4.01, "Ru121–C141": 3.27, "Ru121–C142": 2.37}, "angles_deg": {"O115–H116–N138": 154, "Ru121–N138–H116": 59, "H116–O115–Ru121": 88, "N138–Ru121–O115": 55, "C139–Ru121–O115": 68, "C140–Ru121–O115": 88, "C141–Ru121–O115": 97, "C142–Ru121–O115": 77}, "imaginary_wavenumber_per_cm": 781, "bonded_neighbours_Å": {"O115": "H116 1.19, Co94 2.00, Co90 2.03, Ru121 2.21", "H116": "O115 1.19, N138 1.29", "Ru121": "C122 2.11, C128 2.12, C127 2.13, C123 2.14, C126 2.16, C142 2.37, O117 2.17, O115 2.21, Co95 2.64", "N138": "H116 1.29, C139 1.34, C142 1.40", "C139": "H143 1.08, N138 1.34, C140 1.41", "C140": "H144 1.08, C141 1.39, C139 1.41", "C141": "H145 1.08, C140 1.39, C142 1.41", "C142": "H146 1.09, N138 1.40, C141 1.41, Ru121 2.37"}, "bader_charges_e": {"O115": -1.23, "H116": 0.58, "Ru121": 0.82, "N138": -1.29, "C139": 0.51, "C141": -0.04, "C142": 0.23}, "moments_muB": {"cell": 0.0, "Co88": 2.56, "Co85": -2.56, "Co87": -2.56, "Co93": 2.55}, "gap_eV": {"r²SCAN+rVV10": 0.94, "HSE06-D3(BJ)": 2.33}, "dipole_e_Å": -0.56, "other_bonds_since_the_reactants": "Co95–Ru121 and O117–Ru121 formed"}, {"state": "the surface after the step", "is": "a minimum", "lengths_Å": {"Ru121–O115": 1.96}, "bonded_neighbours_Å": {"O115": "Co94 1.94, Co90 1.95, Ru121 1.96", "Ru121": "O115 1.96, O117 2.17, C122 2.10, C123 2.13, C126 2.14, C128 2.17, C127 2.18, Co95 2.58"}, "bader_charges_e": {"O115": -1.13, "Ru121": 0.82}, "moments_muB": {"cell": 0.0, "Co87": -2.56, "Co96": -2.55, "Co85": -2.55, "Co93": 2.55}, "gap_eV": {"r²SCAN+rVV10": 0.87, "HSE06-D3(BJ)": 2.46}, "band_edges_from_the_vacuum_eV": {"r²SCAN+rVV10": {"highest_filled": -3.78, "lowest_empty": -2.91}, "HSE06-D3(BJ)": {"highest_filled": -4.78, "lowest_empty": -2.31}}, "dipole_e_Å": -0.44, "other_bonds_since_the_reactants": "Co95–Ru121 and O117–Ru121 formed, and Co95–O117 parted"}, {"state": "the products together on the surface", "bonded_neighbours_Å": {"O115": "Co90 1.95, Co94 1.97, Ru121 1.99", "H116": "N138 1.02", "Ru121": "O115 1.99, O117 2.13, C123 2.10, C122 2.12, C126 2.16, C127 2.16, C128 2.20, Co95 2.59", "N138": "H116 1.02, C139 1.37, C142 1.37", "C139": "H143 1.08, N138 1.37, C140 1.38", "C140": "H144 1.08, C139 1.38, C141 1.42", "C141": "H145 1.08, C142 1.38, C140 1.42", "C142": "H146 1.08, N138 1.37, C141 1.38"}, "bader_charges_e": {"O115": -1.16, "H116": 0.49, "Ru121": 0.82, "N138": -1.35, "C139": 0.38, "C141": -0.04, "C142": 0.38}, "moments_muB": {"cell": 0.0, "Co88": 2.57, "Co85": -2.56, "Co86": 2.56, "Co87": -2.56}, "gap_eV": {"r²SCAN+rVV10": 0.9, "HSE06-D3(BJ)": 2.54}, "dipole_e_Å": -0.53}]}, {"sort": "scission of its Ru–EtCp bond", "equation": "Ru(EtCp)(NC₄H₄) → Ru(NC₄H₄)* + EtCp*", "reacting_bonds": {"where_the_path's_search_began": "with the molecule's Ru brought to an OH bonded to two Co, and its C to a Co atom bonded to four O", "bonds_to_form": ["Ru121–O111", "C126–Co88"], "bonds_to_break": ["Ru121–C122", "Ru121–C123", "Ru121–C126", "Ru121–C127", "Ru121–C128"]}, "outcome": "5 saddles were found on the path. The product has a lower form, which a learned potential found and DFT relaxed, and the way to it wasn't calculated. The reaction energy is that form's.", "doubts": ["Some of these results are doubtful; see the notes after them."], "values": [{"quantity": "barrier, from the bound molecule to the highest saddle", "eV": {"r²SCAN+rVV10": 2.75, "HSE06-D3(BJ)": 2.97, "optB88-vdW": 2.5, "rev-vdW-DF2": 2.53}, "agreement": "The slab's 4 methods with dispersion span 0.47 eV, or 17% of r²SCAN+rVV10's value."}, {"quantity": "energy of the highest saddle, from the reactants apart", "eV": {"r²SCAN+rVV10": 1.22, "HSE06-D3(BJ)": 1.57, "optB88-vdW": 1.0, "rev-vdW-DF2": 1.3}, "agreement": "The slab's 4 methods with dispersion agree on the sign, and span 0.57 eV, or 47% of r²SCAN+rVV10's value."}, {"quantity": "reaction energy with all the products on the surface, from the reactants apart", "eV": {"r²SCAN+rVV10": 0.3, "HSE06-D3(BJ)": 0.71, "optB88-vdW": 0.13, "rev-vdW-DF2": 0.49}, "agreement": "The slab's 4 methods with dispersion agree on the sign, and span 0.58 eV, or 193% of r²SCAN+rVV10's value."}], "notes": ["Where two minima follow each other on the path, the saddle between them wasn't located. They can differ in conformation or in bonding."], "states": [{"state": "saddle 4", "is": "a saddle", "energy_eV": 1.22, "lengths_Å": {"Ru121–O111": 2.07, "C126–Co88": 2.31, "Ru121–C122": 2.39, "Ru121–C123": 3.3, "Ru121–C126": 3.75, "Ru121–C127": 3.3, "Ru121–C128": 2.37}, "angles_deg": {"C122–Ru121–O111": 85, "C123–Ru121–O111": 63, "C126–Ru121–O111": 60, "C127–Ru121–O111": 75, "C128–Ru121–O111": 95, "Ru121–C126–Co88": 97}, "imaginary_wavenumber_per_cm": 81, "bonded_neighbours_Å": {"Co88": "O69 1.92, O72 1.97, O68 1.98, C126 2.31", "O111": "H112 0.97, Co85 1.96, Ru121 2.07", "Ru121": "O111 2.07, C139 2.08, C142 2.10, C140 2.11, C141 2.16, C128 2.37, C122 2.39, N138 2.15", "C122": "H129 1.08, C123 1.41, C128 1.44, Ru121 2.39", "C123": "C122 1.41, C126 1.42, C124 1.50", "C126": "H135 1.09, C127 1.42, C123 1.42, Co88 2.31", "C127": "H136 1.08, C128 1.41, C126 1.42", "C128": "H137 1.08, C127 1.41, C122 1.44, Ru121 2.37"}, "bader_charges_e": {"Co88": 1.21, "O111": -1.2, "Ru121": 0.88, "C122": -0.13, "C123": -0.06, "C126": -0.22, "C127": -0.09, "C128": -0.14, "sum over the atoms from the gas": -0.03}, "moments_muB": {"cell": 0.0, "Co89": -2.57, "Co86": 2.56, "Co85": -2.56, "Co96": -2.56}, "gap_eV": {"r²SCAN+rVV10": 0.92, "HSE06-D3(BJ)": 2.33}, "dipole_e_Å": -0.44, "other_bonds_since_the_reactants": "Co89–O115 and Co94–O109 formed, and Co84–O111, Co88–O109 and Co94–O115 parted"}, {"state": "the settled product", "bonded_neighbours_Å": {"Co88": "O72 1.98, O69 1.98, O68 1.99, C126 2.13", "O111": "H112 0.98, Co85 2.06, Co89 2.19, Ru121 2.11", "Ru121": "C142 2.07, C139 2.08, C140 2.12, C141 2.15, O115 2.07, O111 2.11, N138 2.13", "C122": "H129 1.08, C123 1.40, C128 1.42", "C123": "C122 1.40, C126 1.44, C124 1.50", "C126": "H135 1.09, C127 1.44, C123 1.44, Co88 2.13", "C127": "H136 1.08, C128 1.40, C126 1.44", "C128": "H137 1.08, C127 1.40, C122 1.42"}, "bader_charges_e": {"Co88": 1.19, "O111": -1.24, "Ru121": 0.86, "C122": -0.1, "C123": -0.08, "C126": -0.23, "C127": -0.11, "C128": -0.11}, "moments_muB": {"cell": 0.0, "Co94": -2.59, "Co89": -2.58, "Co96": -2.56, "Co93": 2.56}, "gap_eV": {"r²SCAN+rVV10": 0.97, "HSE06-D3(BJ)": 2.58}, "dipole_e_Å": -0.62}], "notes_on_the_results": {"doubts": ["Ru121–C123 parted between intermediate 4 and intermediate 5, where no saddle was located, so the saddles given are those of other parts of the step."]}}], "other_sorts_that_were_searched": [{"sort": "exchange of its EtCp with the face's O–H", "equation": "O–H* + Ru(EtCp)(NC₄H₄) → O–Ru(NC₄H₄)* + EtCpH", "outcome": "The potential ranked it behind those above, so DFT didn't follow it."}], "rates": {"about": "Rates are by transition-state theory, from each named method's energies on r²SCAN+rVV10's structures, with a value for each temperature. The spread is the range of the methods' logarithms. rev-vdW-DF2 and optB88-vdW are close kin, so their agreement shows little. Gases are ideal, with their translation, rigid rotation, symmetry number and spin. Calculated vibrations are r²SCAN+rVV10's harmonic ones, of the whole molecule and of the surface's light atoms that it engages. A small imaginary one counts as real, and any under 50 cm⁻¹ is raised to that. Estimated vibrations come from a rule of ours, which turns a gas's rigid motions into soft vibrations and is fitted to calculated ones, so their prefactors are only typical ones. On 919 calculated states, most of them outside that fit, it misses the free energy's thermal part by 12% on average (about 13-fold in a rate at 280 °C), and by far more with bulky ligands, so it's shifted to match a like calculated state where there is one. Every site is taken to cover 0.2 nm², to match the calculated one, to ignore its neighbours and to trap each molecule that strikes it while it's empty. Desorption follows from that by detailed balance. “At once” marks a constant over kT/h, about 10¹³ s⁻¹, where this theory fails and no spread is given. A reaction's rate is how fast an unreacted site is converted for good, if that were its only reaction. A product can fall back until its by-product leaves, or until a further step uses it up, which is assumed to take a second. Only the time that a site spends unreacted is counted, so a rate can exceed that step's. The rate includes the wait for a molecule, so it can't exceed the collisions, and methods that all reach that limit may still differ on the barrier. Tunnelling, other conformers and a weakly bound molecule's free gliding are left out, so the spread isn't the whole error. These are single steps on an ideal face, and not rates of growth.", "celsius": [150, 250, 350, 450], "gas_pressure_Pa": 10, "log10_collisions_with_a_site_per_second": [4.2, 4.2, 4.1, 4.1], "the_whole_molecule": {"vibrations": "calculated", "entropy_of_adsorption_J_per_mol_K_at_250_C_and_1_bar": -200, "desorption": {"log10_prefactor_per_second_at_250_C": 18.4, "log10_rate_constant_per_second": {"r²SCAN+rVV10": [1.3, 4.6, 6.8, 8.4], "rev-vdW-DF2": [5.0, 7.6, 9.3, 10.5], "optB88-vdW": [1.8, 5.0, 7.1, 8.6], "HSE06-D3(BJ)": [2.9, 5.9, 7.9, 9.3], "spread": [3.7, 3.0, 2.5, 2.1]}}, "log10_share_of_sites_taken_if_it_did_not_react": {"r²SCAN+rVV10": [0.0, -0.6, -2.7, -4.3], "rev-vdW-DF2": [-0.9, -3.4, -5.2, -6.4], "optB88-vdW": [0.0, -0.9, -3.0, -4.5], "HSE06-D3(BJ)": [0.0, -1.8, -3.8, -5.2], "spread": [0.9, 2.8, 2.5, 2.1]}}, "reactions": [{"equation": "Ru(EtCp)(NC₄H₄) → C₁₁H₁₂NRu* + H*, by C–H scission, and then H₂O leaves to the gas, taking the face's OH with it", "vibrations": "calculated and estimated", "over_its_transition_state_from_the_bound_molecule": {"log10_prefactor_per_second_at_250_C": 13.7, "log10_rate_constant_per_second": {"r²SCAN+rVV10": [4.5, 6.2, 7.4, 8.3], "rev-vdW-DF2": [6.4, 7.8, 8.8, 9.5], "optB88-vdW": [5.7, 7.3, 8.3, 9.1], "HSE06-D3(BJ)": [4.2, 6.0, 7.3, 8.2], "spread": [2.2, 1.8, 1.5, 1.3]}}, "log10_reverse_rate_constant_per_second": {"r²SCAN+rVV10": [8.9, 9.7, 10.2, 10.6], "rev-vdW-DF2": [8.0, 9.0, 9.7, 10.1], "optB88-vdW": [8.1, 9.0, 9.7, 10.2], "HSE06-D3(BJ)": [7.8, 8.8, 9.5, 10.0], "spread": [1.1, 0.9, 0.7, 0.6]}, "desorption_of_its_by_product": {"log10_prefactor_per_second_at_250_C": 15.8, "log10_rate_constant_per_second": {"r²SCAN+rVV10": [4.5, 6.7, 8.1, 9.2], "rev-vdW-DF2": [5.5, 7.5, 8.8, 9.8], "optB88-vdW": [5.2, 7.2, 8.6, 9.6], "HSE06-D3(BJ)": [4.7, 6.8, 8.3, 9.3], "spread": [1.0, 0.8, 0.7, 0.6]}}, "log10_chance_that_a_colliding_molecule_reacts_before_it_leaves": {"r²SCAN+rVV10": [-1.3, -1.4, -1.5, -1.5], "rev-vdW-DF2": [-1.1, -1.3, -1.4, -1.6], "optB88-vdW": [0.0, -0.1, -0.3, -0.4], "HSE06-D3(BJ)": [-1.8, -1.9, -1.9, -1.9], "spread": [1.8, 1.8, 1.6, 1.5]}, "log10_rate_per_site_per_second_if_it_were_the_only_reaction": {"r²SCAN+rVV10": [0.1, 2.6, 2.6, 2.5], "rev-vdW-DF2": [3.0, 2.9, 2.7, 2.5], "optB88-vdW": [2.8, 4.0, 3.9, 3.6], "HSE06-D3(BJ)": [1.1, 2.3, 2.2, 2.2], "spread": [2.9, 1.7, 1.7, 1.4]}}, {"equation": "O–H* + Ru(EtCp)(NC₄H₄) → O–Ru(EtCp)* + pyrrole", "vibrations": "calculated", "over_its_transition_state_from_the_bound_molecule": {"log10_prefactor_per_second_at_250_C": 13.7, "log10_rate_constant_per_second": {"r²SCAN+rVV10": [-1.2, 1.6, 3.6, 5.0], "rev-vdW-DF2": [1.6, 4.0, 5.5, 6.7], "optB88-vdW": [2.2, 4.4, 5.9, 7.0], "HSE06-D3(BJ)": [-2.4, 0.7, 2.8, 4.3], "spread": [4.6, 3.7, 3.1, 2.7]}}, "log10_rate_per_site_per_second_if_it_were_the_only_reaction": {"r²SCAN+rVV10": [-1.3, 1.0, 0.9, 0.7], "rev-vdW-DF2": [0.8, 0.5, 0.4, 0.2], "optB88-vdW": [2.2, 3.5, 2.9, 2.5], "HSE06-D3(BJ)": [-3.1, -1.2, -1.0, -0.9], "spread": [5.3, 4.7, 3.9, 3.4]}}, {"equation": "Ru(EtCp)(NC₄H₄) → Ru(NC₄H₄)* + EtCp*", "note": "By r²SCAN+rVV10 at 150 °C its product mostly falls back, so its rate rests on the assumed further step, and would be higher if that is quicker.", "vibrations": "calculated and estimated", "over_its_transition_state_from_the_bound_molecule": {"log10_prefactor_per_second_at_250_C": 13.7, "log10_rate_constant_per_second": {"r²SCAN+rVV10": [-18.1, -12.0, -7.9, -4.9], "rev-vdW-DF2": [-15.5, -9.9, -6.1, -3.4], "optB88-vdW": [-15.2, -9.6, -5.9, -3.2], "HSE06-D3(BJ)": [-20.8, -14.2, -9.7, -6.5], "spread": [5.6, 4.6, 3.8, 3.3]}}, "log10_rate_per_site_per_second_if_it_were_the_only_reaction": {"r²SCAN+rVV10": [-19.8, -16.5, -15.9, -15.6], "rev-vdW-DF2": [-19.3, -18.2, -17.5, -16.9], "optB88-vdW": [-17.3, -14.7, -14.5, -14.4], "HSE06-D3(BJ)": [-23.2, -20.3, -19.3, -18.5], "spread": [5.9, 5.6, 4.8, 4.1]}}]}, "notes_on_the_results": {"doubts": ["The face has rearranged under the bound molecule, in that 1 of its Co–O bonds parted. The binding includes that, and no barrier to it was searched for."]}, "run_times": ["placing of the adsorbate's starts, by geometry alone: 8 s on 4 vCPUs (Intel Xeon).", "relaxations with a learned potential, and not DFT, 2 runs (146 atoms): 2 to 47 s each on one shared H100.", "anneals by molecular dynamics, and relaxations with a learned potential, and not DFT, 4 runs (136 to 146 atoms): 33 to 74 s each on one shared H100.", "search for poses with the learned potential PET-MAD-S 1.6.0 and D3 (146 atoms): 1,535 s on 16 vCPUs (AMD EPYC).", "search for poses with the learned potential PET-OMat-S 1.0.0 and D3 (146 atoms): 885 s on 16 vCPUs (AMD EPYC).", "r²SCAN+rVV10 relaxation in our DFT code, with the learned potential PET-MAD choosing the steps (120 atoms): 413 s on 16 vCPUs (AMD EPYC).", "r²SCAN+rVV10 single point in our DFT code, with a search for lower electronic states, 31 runs (120 to 146 atoms): 245 to 1,458 s each on 16 vCPUs (AMD EPYC, Intel Xeon).", "r²SCAN+rVV10 relaxation of a molecule in our DFT code, with the learned potential PET-MAD choosing the steps (26 atoms): 90 s on 16 vCPUs (AMD EPYC).", "r²SCAN+rVV10 single point of a molecule in our DFT code, with a search for lower electronic states (26 atoms): 61 s on 16 vCPUs (Intel Xeon).", "r²SCAN+rVV10 relaxation in our DFT code, with the learned potential PET-MAD, given Zn for Co, choosing the steps, 2 runs (146 atoms): 48 to 51 s each on one H100.", "r²SCAN+rVV10 relaxation in our DFT code, with the learned potential PET-MAD, given Zn for Co, choosing the steps, 14 runs (120 to 146 atoms): 366 to 3,695 s each on 16 vCPUs (AMD EPYC, Intel Xeon).", "search for the step's paths with the learned potential PET-MAD and D3(BJ), 4 runs (146 atoms): 4,184 to 11,898 s each on 32 vCPUs (AMD EPYC, Intel Xeon).", "first guesses at the step's saddles with the learned potential PET-MAD and D3(BJ), 4 runs (146 atoms): 426 to 533 s each on 16 vCPUs (AMD EPYC, Intel Xeon).", "searches for saddles and their ends with a learned potential, and not DFT, 12 runs (146 atoms): 34 to 696 s each on one shared H100.", "turning groups about their bonds, with no energies, 4 runs: 2 to 4 s each on 4 vCPUs (Intel Xeon).", "checks of the proposed structures with the learned potential PET-MAD and D3(BJ), 4 runs (146 atoms): 224 to 788 s each on 8 vCPUs (AMD EPYC, Intel Xeon).", "r²SCAN+rVV10 search for saddles and their ends in our DFT code, with the learned potential PET-MAD, given Zn for Co, choosing the steps, 15 runs (146 atoms): 3,549 to 54,326 s each on 16 vCPUs (AMD EPYC, Intel Xeon).", "r²SCAN+rVV10 relaxation of a molecule in our DFT code, with the learned potential PET-MAD choosing the steps, 2 runs (3 to 10 atoms): 27 to 28 s each on 8 vCPUs (AMD EPYC).", "r²SCAN+rVV10 single point of a molecule in our DFT code, with a search for lower electronic states, 2 runs (3 to 10 atoms): 21 to 30 s each on 8 vCPUs (AMD EPYC).", "rev-vdW-DF2 single point of a molecule in our DFT code, with a search for lower electronic states (26 atoms): 41 s on 16 vCPUs (Intel Xeon).", "optB88-vdW single point of a molecule in our DFT code, with a search for lower electronic states (26 atoms): 53 s on 16 vCPUs (Intel Xeon).", "HSE06-D3(BJ) single point of a molecule in our DFT code, with a search for lower electronic states (26 atoms): 43 s on 16 vCPUs (AMD EPYC).", "rev-vdW-DF2 single point of a molecule in our DFT code, with a search for lower electronic states, 2 runs (3 to 10 atoms): 9 to 37 s each on 8 vCPUs (AMD EPYC).", "optB88-vdW single point of a molecule in our DFT code, with a search for lower electronic states, 2 runs (3 to 10 atoms): 10 to 36 s each on 8 vCPUs (AMD EPYC).", "HSE06-D3(BJ) single point of a molecule in our DFT code, with a search for lower electronic states, 2 runs (3 to 10 atoms): 10 to 43 s each on 8 vCPUs (AMD EPYC).", "rev-vdW-DF2 single point in our DFT code, with a search for lower electronic states, 5 runs (120 to 146 atoms): 126 to 484 s each on 16 vCPUs (AMD EPYC).", "optB88-vdW single point in our DFT code, with a search for lower electronic states, 5 runs (120 to 146 atoms): 128 to 362 s each on 16 vCPUs (AMD EPYC, Intel Xeon).", "HSE06-D3(BJ) single point in our DFT code, with a search for lower electronic states (120 atoms): 44 s on one H100.", "rev-vdW-DF2 single points on 4 structures in our DFT code, with a search for lower electronic states (146 atoms): 631 s on 16 vCPUs (AMD EPYC).", "optB88-vdW single points on 4 structures in our DFT code, with a search for lower electronic states (146 atoms): 632 s on 16 vCPUs (AMD EPYC).", "HSE06-D3(BJ) single points on 4 structures in our DFT code, with a search for lower electronic states (146 atoms): 11,362 s on 16 vCPUs (Intel Xeon).", "HSE06-D3(BJ) single point in our DFT code, with a search for lower electronic states, 4 runs (143 to 146 atoms): 1,504 to 2,801 s each on 16 vCPUs (AMD EPYC, Intel Xeon).", "rev-vdW-DF2 single points on 3 structures in our DFT code, with a search for lower electronic states (146 atoms): 732 s on 16 vCPUs (AMD EPYC).", "optB88-vdW single points on 3 structures in our DFT code, with a search for lower electronic states (146 atoms): 948 s on 16 vCPUs (AMD EPYC).", "HSE06-D3(BJ) single points on 3 structures in our DFT code, with a search for lower electronic states (146 atoms): 5,444 s on 16 vCPUs (AMD EPYC).", "rev-vdW-DF2 single points on 8 structures in our DFT code, with a search for lower electronic states (146 atoms): 1,794 s on 16 vCPUs (AMD EPYC).", "optB88-vdW single points on 8 structures in our DFT code, with a search for lower electronic states (146 atoms): 2,370 s on 16 vCPUs (Intel Xeon).", "HSE06-D3(BJ) single points on 8 structures in our DFT code, with a search for lower electronic states (146 atoms): 15,660 s on 16 vCPUs (AMD EPYC).", "r²SCAN+rVV10 force constants by finite differences in our DFT code, 36 runs (26 to 146 atoms): 724 to 3,656 s each on 16 vCPUs (AMD EPYC, Intel Xeon).", "r²SCAN+rVV10 force constants by finite differences in our DFT code, 2 runs (3 to 10 atoms): 44 to 364 s each on 8 vCPUs (AMD EPYC, Intel Xeon).", "r²SCAN+rVV10 scan of a by-product's bond to the surface in our DFT code, with the learned potential PET-MAD, given Zn for Co, choosing the steps, 2 runs (146 atoms): 745 to 1,395 s each on 16 vCPUs (AMD EPYC)."]}